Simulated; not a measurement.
{"material": "amorphous Ni₅₆Y₃₆Si₈", "nominal_atomic_percent": {"Ni": 56.0, "Si": 8.0, "Y": 36.0}, "how_its_cells_were_made": "The learned potential PET-MAD-S 1.6 cooled 6 melts of about 100 atoms (starting temperature 2000 to 2200 K) at 22 to 25 K/ps, with its pressure corrected to DFT's, to 45% of their starting temperature, and then to 300 K in a few ps. VASP, in r²SCAN at one k-point, without spin, then relaxed each glass's atoms and volume at 0 K. So fast a quench leaves more disorder than a real glass has, and the composition may really crystallise or unmix.", "cells": 6, "density": {"method": "The volume that VASP's r²SCAN gave after the learned potential's quench.", "known_error": "Against 31 measured amorphous metals it was 3% high on average, and its root-mean-square error in a change was 9%.", "g_per_cm3": 6.4}, "resistivity": {"method": "Calculated by the Kubo–Greenwood formula, in r²SCAN without spin, by our plane-wave PAW DFT code, at 500 eV on a shifted 3×3×3 mesh. The formula's delta function is broadened to a half-width of 0.1 eV at 1/e of its height. The cells' conductivities are averaged over the axes and then over the cells. The structure is VASP's relaxed one, with no thermal motion, so the temperature enters only by the Fermi function. Spin–orbit coupling, localisation beyond the cell, and a real sample's impurities, voids and surfaces are left out.", "known_error": "It narrowly missed our bar on 93 measured amorphous metals with under 40% of Mn, Fe and Co. It was about 10% low on average, and the root-mean-square error of the logarithm was 26% (32% among films), against 53% for one constant. By a split made afterwards, the 71 that are based on transition metals give 21% against 28%, with 83% of clearly different pairs in the right order, where our bar is 85%. All ten that measure over 300 µΩ cm came out at 0.4 to 0.7 of that. Only one of the 93 held nitrogen, and none was a boride or phosphide of an early transition metal.", "numerical_tests": "In tests on other cells, a 4×4×4 mesh moved seven resistivities by −2 to +7%. In PBEsol, 200 atoms moved three glasses' by about 1%, and raised a better conductor's by 19%. Our own sum on VASP's matrix elements agreed within 3% in three cells, in r²SCAN and PBEsol.", "cautions": ["Some of these results are doubtful; see the notes after them."], "at_300_k_microohm_cm": 187.0, "its_standard_error_over_the_cells": 4.0, "by_cell_microohm_cm": {"1": 185.0, "2": 181.0, "3": 201.0, "4": 181.0, "5": 196.0, "6": 182.0}, "at_other_broadenings_microohm_cm": {"0.05 eV": 194.0, "0.2 eV": 186.0, "0.4 eV": 187.0}, "notes_on_the_results": {"cautions": ["In cell 6, the program found no broadening at which the conductivity is level at 300 K.", "Among the checked alloys that were calculated at 100 to 200 µΩ cm, one constant did as well as this method (22%), so a small difference from another such alloy may not be real."]}}, "thermal_conductivity": {"method": "The electrons' part is from the same Kubo–Greenwood sums, in r²SCAN without spin, by our plane-wave PAW DFT code. The vibrations' part is by the harmonic theory of Allen and Feldman, in r²SCAN without spin, by our plane-wave PAW DFT code. That relaxed the atoms of cells 1 and 2 again, and found the force constants by perturbation theory, at 500 eV and Γ with the levels smeared by 0.2 eV. They were interpolated to 4×4×4 wavevectors, and the theory's delta function was given a standard deviation of 0.48 to 0.49 meV. The structure is frozen at every temperature. Anharmonicity and the long free paths of sound waves are left out.", "known_error": "It failed our check on 17 totals from laboratories, with a root-mean-square error of the logarithm of 44%, against 42% for a guess from one resistivity for all. Without one paper's three Fe–Sn films, whose values are indirect, those are 27 and 39%. By a split made afterwards, the seven non-magnetic ones, all bulk glasses of Zr or Pd, give 9 and 15%, but are too few to judge by. The electrons' part has the resistivity's error. In five non-magnetic glasses the vibrations' part was 0.4 to 0.8 of what the measured total leaves after the Wiedemann–Franz law. Only room temperature was compared.", "total_at_300_k_w_per_m_k": 4.44, "electrons_part_at_300_k_w_per_m_k": 3.91, "their_lorenz_number_v2_per_k2": 2.44e-08, "vibrations_part_at_300_k_w_per_m_k": 0.53, "total_by_temperature_w_per_m_k": {"100 K": 1.74, "150 K": 2.45, "200 K": 3.12, "250 K": 3.78, "300 K": 4.44, "400 K": 5.76, "500 K": 7.07, "600 K": 8.38}}, "thermopower": {"method": "The same Kubo–Greenwood sums, in r²SCAN without spin, by our plane-wave PAW DFT code.", "known_error": "It isn't converged in the mesh or the broadening, and halving or doubling that flipped its sign in about a third of 270 alloys. In three papers' nine glasses, eight of them based on Ca or Ga, its sign was right, and its root-mean-square error was 4 µV/K, against 6 for guessing zero. It didn't follow their changes with composition.", "at_300_k_microvolt_per_k": 0.3, "its_standard_error_over_the_cells": 0.3, "at_other_broadenings_microvolt_per_k": {"0.05 eV": 2.3, "0.2 eV": -1.0}}, "density_of_states": {"method": "Our sums over the same levels, in r²SCAN without spin, by our plane-wave PAW DFT code, each broadened by exp(−x²/s²) with s = 0.15 eV, and counting both spins.", "known_error": "It wasn't checked against measurements. A measured Sommerfeld coefficient is larger than the bare one, by the electrons' coupling to vibrations and spins.", "at_the_fermi_level_per_ev_and_atom": 0.67, "bare_sommerfeld_coefficient_mj_per_k2_and_mole_of_atoms": 1.6, "by_depth_below_the_fermi_level_per_ev_and_atom": {"0.5 eV": 0.94, "1 eV": 1.81, "1.5 eV": 2.3, "2 eV": 2.38, "2.5 eV": 2.19, "3 eV": 1.66, "3.5 eV": 0.72, "4 eV": 0.43, "4.5 eV": 0.31, "5 eV": 0.26, "5.5 eV": 0.19, "6 eV": 0.14, "6.5 eV": 0.04, "7 eV": 0.0, "7.5 eV": 0.0, "8 eV": 0.01}}, "thermodynamics": {"method": "Our harmonic sums over the modes of cells 1 and 2, in r²SCAN without spin, by our plane-wave PAW DFT code, at constant volume and with no part for electrons or spins.", "known_error": "They weren't checked against measurements. They leave out anharmonicity, expansion, the glass transition and the configurational entropy.", "heat_capacity_j_per_g_k": {"100 K": 0.249, "150 K": 0.304, "200 K": 0.33, "250 K": 0.344, "300 K": 0.352, "400 K": 0.36, "500 K": 0.364, "600 K": 0.366}, "vibrational_entropy_at_300_k_j_per_k_and_mole_of_atoms": 36.2, "zero_point_energy_mev_per_atom": 28.9}, "run_times": ["r²SCAN ground state and Kubo–Greenwood sums in our DFT code, 6 runs (100 atoms): 272 to 316 s each on 16 vCPUs (AMD EPYC).", "r²SCAN relaxation, perturbation theory and Allen–Feldman sums in our DFT code, 2 runs (100 atoms): 946 to 959 s each on 16 vCPUs (AMD EPYC)."]}